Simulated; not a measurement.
{"formula": "BaScSe3", "space_group": "C2/m", "property": "band gap under pressure", "method": {"name": "r²SCAN+rVV10, from cells of slightly less and more volume with the shape and atoms relaxed, at 0 K", "program": "dft", "known_error": "In our tests of r²SCAN on nine mostly stiff crystals without moments, the gap's dE/d ln V was on average 1.0 eV from the measured one and its dE/dP 7 meV per GPa, though a soft crystal's error per GPa can be many times that."}, "notes": ["The remaining notes are on the crystal's structure and ground state.", "The gap in r²SCAN+rVV10 is typically 20 to 30% too narrow, by our tests."], "caution": "Some of these results are doubtful; see the notes after them.", "values": {"gap_slope_with_pressure_meV_per_GPa": -35.1, "gap_slope_with_log_volume_eV": 1.21, "least_direct_gap_slope_with_log_volume_eV": 0.68, "hydrostatic_bulk_modulus_GPa": 34.5}, "structure": {"cell": {"a": 13.872, "b": 5.635, "c": 7.784, "beta": 106.68}, "sites": [["Ba", "4i", 0.1118, 0, 0.349], ["Sc", "4i", 0.3442, 0, 0.0993], ["Se", "4i", 0.1518, 0, 0.9272], ["Se", "4i", 0.3489, 0, 0.4263], ["Se", "4i", 0.453, 0, 0.842]], "relaxed_in": "r²SCAN+rVV10", "starting_structure": "a calculated one from the Alexandria database"}, "ground_state": {"method": "r²SCAN+rVV10", "program": "dft", "energy_above_hull_meV_per_atom": 120, "band_gap_eV": 1.74, "magnetic_order": "none"}, "notes_on_the_results": {"notes": ["With 2% less and more volume (steps of 0.02 in ln V), and the shape and atoms relaxed, the pressure changes by +0.75 and −0.63 GPa, which is a bulk modulus of 34.5 GPa. Each 1% of volume changes a by 0.54%, b by 0.02% and c by 0.41%, and the angles too.", "The r²SCAN+rVV10 gap changes by −21 meV when squeezed and by +27 meV when stretched, so dE/d ln V is 1.21 eV and dE/dP is −35.1 meV per GPa.", "The least direct gap changes by −13 meV when squeezed and by +14 meV when stretched, so its dE/d ln V is 0.68 eV and its dE/dP is −19.7 meV per GPa.", "A slope of under 1 eV in the volume is within the method's error, so even its sign is unsure."]}, "run_times": {"this_property": ["r²SCAN+rVV10 relaxation in a fixed cell, 9 runs (10 atoms, 135 k-points): from 13 s (3 steps) to 38 s (5 steps) on 16 vCPUs, summing to 3.0 min.", "r²SCAN+rVV10 single point with band energies, 3 runs (10 atoms, 36 k-points): from 7 s (bands at 53 k-points) to 8 s (bands at 50 k-points) on 16 vCPUs (AMD EPYC), summing to 22 s.", "Together these used 54 vCPU-minutes."]}}